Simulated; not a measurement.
{"formula": "ZrTiO4", "space_group": "P2/c", "property": "dielectric response", "method": {"name": "r²SCAN perturbation theory, at 0 K", "program": "dft", "known_error": "In our tests against measurements, in r²SCAN, electronic permittivities over 5, in transition metals' compounds, were typically 16% too high (12 crystals), and static ones from 20 to 40 were 16% off (20, mostly measured at room temperature)."}, "notes": ["The indices and the reflectance, at normal incidence, hold well below the gap and above the vibrations, and the polarisability is by Clausius and Mossotti's relation. A single permittivity is a mean over directions, and the single index and the reflectance follow from the mean electronic permittivity. The principal indices are listed lowest first, and the birefringence is their spread.", "Tensors have x along a and y in the plane of a and b, and a Born tensor is that of the atom at its site's listed position, with a row for each direction of the field. An element's sites are numbered in the structure's order.", "The listed frequencies are harmonic, at Γ and transverse, with each degenerate set given once. Stability away from Γ wasn't calculated.", "The remaining notes are on the crystal's structure and ground state.", "In a wide-gap oxide of Ti, V, Nb, Ta, Mo or W, the gap in r²SCAN is typically 0 to 15% below the measured edge of absorption, by our tests."], "values": {"static_permittivity": 28.6, "electronic_permittivity": 5.66, "ionic_permittivity": 22.9, "refractive_index": 2.38, "principal_refractive_indices": [2.316, 2.341, 2.48], "birefringence": 0.164, "reflectance_below_the_gap": 0.167, "electronic_polarisability_Å3_per_formula_unit": 9.24, "static_permittivity_tensor": [[39.2, 0, 8.7], [0, 19.6, 0], [8.7, 0, 26.9]], "electronic_permittivity_tensor": [[6.01, 0, 0.27], [0, 5.36, 0], [0.27, 0, 5.62]], "born_charges_e": [{"site": "Zr", "mean": 5.67, "tensor": [[5.82, 0, 0.05], [0, 5.25, 0], [0.12, 0, 5.93]]}, {"site": "Ti", "mean": 5.19, "tensor": [[5.99, 0, 0.57], [0, 4.78, 0], [0.57, 0, 4.79]]}, {"site": "O1", "mean": -2.77, "tensor": [[-2.93, -1.15, -1.0], [-1.15, -2.75, 0], [-1.02, 0.03, -2.64]]}, {"site": "O2", "mean": -2.66, "tensor": [[-2.98, -0.04, 0.69], [-0.12, -2.27, -0.09], [0.68, -0.05, -2.72]]}], "infrared_active_frequencies_cm-1": [154, 212, 216, 234, 272, 310, 317, 384, 417, 420, 530, 561, 591, 643, 726], "permittivity_that_each_adds": [5.06, 0.66, 4.72, 0.47, 1.12, 3.55, 0.58, 0.27, 2.0, 2.53, 0.81, 0.27, 0.75, 0.07, 0.04], "other_optical_frequencies_cm-1": [140, 165, 176, 195, 225, 262, 270, 362, 388, 424, 433, 466, 513, 519, 652, 659, 671, 781], "highest_polar_longitudinal_frequency_cm-1": 829}, "measured": ["Measured on ZrTiO4 (alloy, Pbcn): highest zone-centre phonon 799 cm⁻¹ (Raman spectroscopy).", "Measured on ZrTiO4 (Pbcn): refractive index 2.2 (film, at 500 nm).", "Measured on ZrTiO4 (Pbcn): static permittivity 42 (microwave range).", "Measured on ZrTiO4 (Pbcn): static permittivity 40 (ceramic).", "Measured on ZrTiO4 (disordered (high-temperature form), Pbcn): static permittivity 42.4 (ceramic, at 8.3 GHz, 94% dense, quenched, cation-disordered)."], "structure": {"cell": {"a": 4.9, "b": 5.188, "c": 5.046, "beta": 97.33}, "sites": [["Zr", "2e", 0, 0.2369, 0.25], ["Ti", "2f", 0.5, 0.6947, 0.25], ["O", "4g", 0.239, 0.0778, 0.5913], ["O", "4g", 0.256, 0.4354, 0.9944]], "relaxed_in": "r²SCAN", "starting_structure": "a calculated one from the Alexandria database"}, "ground_state": {"method": "r²SCAN", "program": "dft", "energy_above_hull_meV_per_atom": 5, "magnetic_order": "none"}, "notes_on_the_results": {"notes": ["Of the 22.9 that the ions add to the mean permittivity, 5.06 comes from the vibration at 154 cm⁻¹ (kinetic energy 79% O and 20% Zr), 4.72 from that at 216 cm⁻¹ (78% O and 20% Zr) and 3.55 from that at 310 cm⁻¹ (85% O and 12% Zr). The polar vibrations' mean frequency, weighted by what each adds and taken over inverse squares, is 231 cm⁻¹.", "The lowest optical vibration's kinetic energy is 79% Zr, 11% Ti and 10% O, and the highest one's 95% O.", "The structure's symmetry forbids piezoelectricity."]}, "run_times": {"this_property": ["r²SCAN DFPT Γ-point phonons, permittivity and Born charges with their ground state (12 atoms, 90 k-points, 144-point k-mesh for the field's response in a reduced basis): 2.7 min on 16 vCPUs (AMD EPYC)."]}}